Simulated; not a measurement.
{"formula": "Ag2GeTeS2", "space_group": "Imm2", "property": "band gap under pressure", "method": {"name": "r²SCAN+rVV10, from cells of slightly less and more volume with the shape and atoms relaxed, at 0 K", "program": "dft", "known_error": "In our tests of r²SCAN on nine mostly stiff crystals without moments, the gap's dE/d ln V was on average 1.0 eV from the measured one and its dE/dP 7 meV per GPa, though a soft crystal's error per GPa can be many times that."}, "notes": ["The slopes leave out spin–orbit coupling, which can change them.", "The remaining notes are on the crystal's structure and ground state.", "r²SCAN+rVV10 puts Cu's and Ag's filled d levels too high, so such a compound's gap is typically 0.6 to 1.1 eV too narrow, and can close."], "values": {"gap_slope_with_pressure_meV_per_GPa": 28.6, "gap_slope_with_log_volume_eV": -1.62, "least_direct_gap_slope_with_log_volume_eV": -1.62, "hydrostatic_bulk_modulus_GPa": 56.7}, "structure": {"cell": {"a": 4.113, "b": 11.938, "c": 6.065}, "sites": [["Ag", "4d", 0, 0.3204, 0], ["Ge", "2a", 0, 0, 0.0779], ["Te", "2b", 0, 0.5, 0.3006], ["S", "4d", 0, 0.1577, 0.2643]], "relaxed_in": "r²SCAN+rVV10", "starting_structure": "a calculated one, made by putting other elements into a structure from the Materials Project or the Crystallography Open Database and relaxing it with the learned potential PET-OMat"}, "ground_state": {"method": "r²SCAN+rVV10", "program": "dft", "energy_above_hull_meV_per_atom": 37, "band_gap_eV": 0.4, "band_gap_with_spin_orbit_eV": 0.39, "magnetic_order": "none"}, "notes_on_the_results": {"notes": ["With 2% less and more volume (steps of 0.02 in ln V), and the shape and atoms relaxed, the pressure changes by +1.19 and −1.08 GPa, which is a bulk modulus of 56.7 GPa. Each 1% of volume changes a by 0.35%, b by 0.33% and c by 0.32%.", "The r²SCAN+rVV10 gap changes by +34 meV when squeezed and by −31 meV when stretched, so dE/d ln V is −1.62 eV and dE/dP is 28.6 meV per GPa.", "The gap stays direct, so the least direct gap has nearly the same slope."]}, "run_times": {"this_property": ["r²SCAN+rVV10 relaxation in a fixed cell, 6 runs (6 atoms, 240 k-points): from 7 s (1 step) to 14 s (5 steps) on 16 vCPUs (AMD EPYC), summing to 68 s.", "r²SCAN+rVV10 single point with band energies, 3 runs (6 atoms, bands at 30 k-points): from 10 s (144 k-points) to 12 s (135 k-points) on 4 vCPUs (AMD EPYC), summing to 34 s.", "Together these used 20 vCPU-minutes."]}}